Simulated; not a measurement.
{"formula": "Nb2Co3Si", "space_group": "P6_3/mmc", "property": "magnetic ground state among collinear orders", "method": {"name": "r²SCAN", "program": "dft", "known_error": "On metals of V to Ni other than oxides and halides in our tests, it told rightly whether a magnet has a net moment or is an antiferromagnet in 82 of 96, made strong magnets' net moments 14% too large on average, and gave moments to 13 of 22 that have no magnetic order. Its competing phases and elements may have used one too. Put on one zero, their energies agreed within 0.13 meV per atom in nine of ten, but about one magnetic run in fifty ended in another state."}, "notes": ["The moments are spins alone, and a site's is that within a sphere whose radius is about 0.4 of its atom's shortest bond.", "r²SCAN puts the magnetic metals Cr, Fe and Co too low in energy beside many of their compounds, so one that has been made can seem unstable, most of all where that element is among its competing phases."], "caution": "Some of these results are doubtful; see the notes after them.", "values": {"magnetic_order": "antiferromagnetic", "kind_of_order_is_decided_in_this_method": false, "net_moment_μB_per_formula_unit": 0.0, "site_moments_μB": {"Nb": [0.05, -0.05], "Co": [0.64, -0.64, 0.25, -0.25]}, "list_of_orders": [{"order": "the ground state's order (spins opposed in 2/3 of the Co–Co pairs at 2.37 Å)", "energy_meV_per_magnetic_atom": -2.5}, {"order": "parallel spins (0.1 μB on Co)", "energy_meV_per_magnetic_atom": 0}, {"order": "no moments", "energy_meV_per_magnetic_atom": 1.4}]}, "structure": {"cell": {"a": 4.823, "c": 7.507}, "sites": [["Nb", "4f", "1/3", "2/3", 0.0602], ["Co", "6h", 0.8305, 0.661, 0.25], ["Si", "2a", 0, 0, 0]], "relaxed_in": "r²SCAN", "starting_structure": "a calculated one from the Materials Project"}, "ground_state": {"method": "r²SCAN", "program": "dft", "energy_above_hull_meV_per_atom": 32}, "notes_on_the_results": {"notes": ["By their coarse meshes of k-points, the list's energies can be several meV off.", "The magnetic order is undecided, since the lowest states are too close to rank with confidence. The values are for one of them. Spins are opposed in all of the Co–Co pairs at 4.66 Å and in none at 4.70 Å. The spins form alternating (110) layers, 2.4 Å apart. DFT often gives a metal weak moments that the real one lacks, so this one's may not be real.", "This is the lowest state found from 13 collinear starts. The list's distances and energies, per magnetic atom, are from rougher runs with fewer k-points, on the structure relaxed from parallel spins. With the two compared states relaxed and with the full k-points, this state lies 3.5 meV per magnetic atom below parallel spins. The atoms that count as magnetic here are 1/3 of the Co."]}}